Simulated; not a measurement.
{"material": "amorphous Si₅₅Sr₂₃P₂₂ oxide", "family": "silicate glasses and oxynitrides", "design": {"base": "Si", "second": "Sr", "second_percent": 23, "third": "P", "third_percent": 22, "fourth": null, "fourth_percent": 0, "nitrogen": 0}, "nominal_atomic_percent": {"O": 65.28, "P": 7.64, "Si": 19.1, "Sr": 7.99}, "method": "One cell of this glass, which learned potentials quenched from the melt and DFT then relaxed. One cell's values scatter about the glass's. Springs kept the hot anions from pairing. So fast a quench leaves more disorder than a real glass has, and the composition may really crystallise or unmix. VASP then calculated the cells in r²SCAN+rVV10 at one k-point, without spin. A cell counts as relaxed if no force is over 0.15 eV/Å. A learned potential proposes how the ions follow a strain or a field, and directions in which it slides are pinned. That can leave one cell's modulus a fifth too high. The moduli are Voigt's averages, an upper bound. Neighbours are counted within 1.32 times the cation's usual distance to its three nearest anions, and their means are over the cations. The mean bond length averages each kind of bond's median. The formation energy is from the elements' crystals and molecules, whose runs had their own cutoff and k-meshes, with no correction. The electrons' responses are plain r²SCAN's. The spectrum is of independent electrons on a finer mesh, with the empty bands raised by HSE06's shift. Tauc's line is fitted where α is 30,000 to 200,000 per cm, and no gap is given where it ends well below the cells' lowest transitions. The index is at 633 nm, from ε∞ in a finite field, with that spectrum's dispersion.", "check_against_measurements": {"summary": "Against measurements on dense films and bulk glasses of oxides and oxynitrides, this method's mean error, and its root-mean-square error in a change, were: density 1% low and 5% (45 cases); Young's modulus 18% low and 21% (29 cases); index 1% high and 3% (34 cases); dielectric constant κ 3% low and 37% (76 cases); Tauc gap 13% low and 23% (31 cases, and 1 with no value). Over amorphous materials of all sorts, they were 1% high and 2% for 50 bond lengths, and 1% high and 13% for 53 coordination numbers. No formation energy or thermal conductivity was compared.", "properties": {"density": {"bar": "met", "least_change_taken_as_resolved": "12%"}, "Young's modulus": {"bar": "missed, with an error in a change of 21% (23% among films), against a bar of 11% and 64% for predicting no change", "least_change_taken_as_resolved": "26%"}, "refractive index": {"bar": "missed, with an error in a change of 4.1% among films, against a bar of 3.5% and 19% for predicting no change", "least_change_taken_as_resolved": "7%"}, "dielectric constant κ": {"bar": "missed, with an error in a change of 37% (45% among films), against a bar of 15% and 90% for predicting no change", "least_change_taken_as_resolved": "57%"}, "Tauc gap": {"bar": "missed, with an error in a change of 23%, against a bar of 9% and 39% for predicting no change", "least_change_taken_as_resolved": "26%"}, "mean bond length": {"bar": "missed, with an error in a change of 2.7% among films, against a bar of 2% and 22% for predicting no change", "least_change_taken_as_resolved": "4%"}, "mean coordination number": {"bar": "missed, with an error in a change of 13% (15% among films), against a bar of 10% and 69% for predicting no change", "least_change_taken_as_resolved": "17%"}}}, "atoms_in_the_cell": {"O": 64, "P": 6, "Si": 20, "Sr": 9}, "density_g_per_cm3": 3.064, "youngs_modulus_gpa": 60.423, "mean_coordination": 4.886, "mean_bond_length_angstrom": 2.011, "formation_energy_ev_per_atom": -2.96, "bulk_modulus_gpa": 44.226, "shear_modulus_gpa": 23.745, "failures": [], "structure_from_the_learned_potential": {"cubic_cell_side_angstrom": 11.181, "positions_angstrom": {"O": [[1.8, 10.819, 4.167], [8.182, 8.951, 3.679], [10.989, 3.235, 2.247], [0.112, 11.006, 9.993], [10.736, 4.669, 8.231], [8.328, 0.466, 2.455], [10.746, 0.616, 1.589], [8.609, 4.961, 0.389], [1.432, 8.738, 9.671], [3.95, 11.062, 5.599], [6.347, 1.978, 2.552], [7.176, 4.206, 4.899], [7.211, 1.132, 8.843], [9.332, 10.888, 6.395], [5.842, 5.512, 6.809], [7.298, 2.757, 0.273], [4.184, 9.179, 0.652], [0.032, 9.738, 7.643], [7.417, 6.702, 4.772], [7.452, 9.82, 9.451], [10.486, 8.776, 5.464], [6.297, 4.767, 10.078], [1.481, 6.284, 5.325], [0.445, 1.852, 4.274], [9.973, 8.827, 9.785], [2.72, 1.785, 6.696], [3.886, 7.827, 8.854], [6.371, 8.82, 5.935], [10.521, 2.08, 8.62], [8.504, 3.686, 9.256], [9.714, 7.246, 2.632], [9.579, 9.517, 1.665], [0.498, 2.247, 11.017], [1.863, 1.552, 2.1], [8.923, 8.68, 7.457], [5.006, 5.828, 4.331], [4.23, 2.146, 8.863], [8.815, 0.218, 11.017], [3.915, 9.932, 3.031], [4.586, 2.213, 0.753], [2.895, 8.62, 5.133], [3.028, 4.397, 5.773], [8.002, 1.796, 4.722], [7.72, 7.858, 1.343], [0.765, 5.141, 10.433], [6.275, 0.389, 0.078], [5.83, 8.114, 3.364], [1.681, 6.407, 8.412], [3.202, 1.834, 4.279], [2.07, 3.786, 8.448], [8.9, 3.262, 6.767], [0.44, 3.968, 5.622], [1.887, 9.114, 1.797], [5.621, 5.786, 1.856], [1.529, 4.336, 3.659], [6.395, 11.02, 4.239], [9.623, 3.823, 4.191], [1.852, 1.264, 9.048], [7.963, 7.234, 9.57], [2.674, 6.685, 10.851], [2.588, 4.521, 0.899], [0.831, 6.362, 1.38], [5.153, 2.052, 5.975], [3.6, 7.432, 2.457]], "P": [[1.701, 4.798, 5.21], [3.84, 1.442, 5.68], [1.746, 5.647, 0.443], [9.974, 9.562, 6.613], [8.722, 8.373, 2.341], [3.366, 8.939, 1.899]], "Si": [[3.203, 10.011, 4.524], [2.798, 2.341, 8.268], [8.482, 8.605, 9.038], [9.679, 3.415, 8.205], [7.212, 0.944, 3.529], [9.319, 11.12, 1.346], [0.061, 3.429, 3.939], [7.648, 4.133, 10.618], [6.122, 1.852, 0.906], [0.351, 1.378, 9.656], [0.392, 1.986, 1.429], [5.051, 6.784, 2.951], [0.12, 9.581, 9.247], [2.469, 7.496, 9.423], [1.034, 4.96, 8.808], [1.758, 1.159, 3.692], [8.478, 3.247, 5.197], [7.459, 0.18, 10.076], [6.359, 5.578, 5.339], [6.909, 8.306, 4.567]], "Sr": [[3.758, 0.338, 10.737], [6.9, 11.052, 6.581], [6.124, 3.382, 8.069], [4.001, 3.685, 2.573], [0.74, 7.915, 3.707], [3.738, 6.879, 6.53], [5.784, 7.066, 10.69], [8.088, 5.259, 2.616], [9.94, 6.781, 0.002]]}}, "structure_relaxed_by_dft": {"cubic_cell_side_angstrom": 11.153, "positions_angstrom": {"O": [[1.807, 10.782, 4.145], [8.171, 8.926, 3.668], [10.948, 3.236, 2.243], [0.11, 10.976, 9.975], [10.698, 4.666, 8.216], [8.306, 0.467, 2.446], [10.73, 0.615, 1.584], [8.558, 4.99, 0.393], [1.44, 8.719, 9.654], [3.944, 11.031, 5.583], [6.318, 1.97, 2.559], [7.139, 4.196, 4.894], [7.2, 1.129, 8.814], [9.326, 10.862, 6.339], [5.824, 5.512, 6.816], [7.274, 2.766, 0.295], [4.186, 9.147, 0.629], [0.033, 9.718, 7.619], [7.392, 6.691, 4.763], [7.431, 9.78, 9.431], [10.475, 8.739, 5.441], [6.249, 4.752, 10.051], [1.466, 6.264, 5.337], [0.443, 1.84, 4.265], [9.945, 8.798, 9.749], [2.718, 1.775, 6.671], [3.898, 7.82, 8.842], [6.357, 8.797, 5.941], [10.478, 2.067, 8.588], [8.474, 3.683, 9.249], [9.675, 7.212, 2.612], [9.558, 9.486, 1.656], [0.479, 2.26, 10.977], [1.863, 1.563, 2.086], [8.902, 8.675, 7.421], [4.979, 5.831, 4.337], [4.223, 2.129, 8.838], [8.802, 0.222, 10.984], [3.92, 9.916, 2.996], [4.558, 2.193, 0.752], [2.915, 8.58, 5.092], [3.028, 4.382, 5.758], [7.97, 1.785, 4.715], [7.684, 7.857, 1.335], [0.761, 5.128, 10.417], [6.267, 0.385, 0.083], [5.812, 8.108, 3.361], [1.687, 6.394, 8.401], [3.2, 1.828, 4.261], [2.061, 3.777, 8.424], [8.855, 3.257, 6.761], [0.445, 3.945, 5.623], [1.889, 9.106, 1.767], [5.613, 5.76, 1.867], [1.517, 4.337, 3.657], [6.376, 10.958, 4.222], [9.59, 3.814, 4.194], [1.842, 1.256, 9.014], [7.951, 7.185, 9.521], [2.671, 6.655, 10.837], [2.569, 4.489, 0.907], [0.836, 6.344, 1.396], [5.151, 2.046, 5.949], [3.591, 7.422, 2.438]], "P": [[1.697, 4.786, 5.207], [3.837, 1.436, 5.657], [1.741, 5.623, 0.456], [9.964, 9.538, 6.576], [8.695, 8.349, 2.329], [3.364, 8.923, 1.874]], "Si": [[3.216, 9.979, 4.496], [2.791, 2.333, 8.239], [8.458, 8.567, 8.998], [9.643, 3.411, 8.193], [7.185, 0.928, 3.522], [9.303, 11.091, 1.342], [0.058, 3.419, 3.94], [7.61, 4.138, 10.597], [6.099, 1.846, 0.909], [0.343, 1.375, 9.624], [0.391, 1.996, 1.417], [5.034, 6.775, 2.95], [0.125, 9.554, 9.224], [2.48, 7.478, 9.415], [1.027, 4.952, 8.791], [1.755, 1.151, 3.674], [8.441, 3.236, 5.191], [7.443, 0.173, 10.05], [6.331, 5.574, 5.339], [6.894, 8.304, 4.56]], "Sr": [[3.747, 0.334, 10.69], [6.898, 11.025, 6.572], [6.108, 3.375, 8.047], [3.997, 3.675, 2.572], [0.754, 7.877, 3.682], [3.72, 6.868, 6.527], [5.787, 7.052, 10.669], [8.062, 5.23, 2.622], [9.93, 6.771, 0.0]]}}, "run_times": ["melt and quench on the learned potential PET-MAD-S 1.6 (with VASP's single points, to correct its pressure), 6 runs (99 to 104 atoms): 5,033 to 8,420 s each on 4 vCPUs (AMD EPYC).", "r²SCAN+rVV10 relaxation in VASP, 6 runs (99 to 104 atoms): 339 to 1,583 s each on 16 vCPUs (AMD EPYC).", "r²SCAN response to a field in VASP, 4 runs (101 to 104 atoms): 1,053 to 2,381 s each on 16 vCPUs (AMD EPYC).", "r²SCAN response to a field in VASP (again, by damped steps, as the Born charges had missed their sum rule) (101 atoms): 1,800 s on 16 vCPUs (AMD EPYC).", "r²SCAN+rVV10 force constants in VASP, 4 runs (101 to 104 atoms): 532 to 828 s each on 16 vCPUs (AMD EPYC, Intel Xeon).", "r²SCAN+rVV10 elastic constants in VASP, 6 runs (99 to 104 atoms): 692 to 3,569 s each on 16 vCPUs (AMD EPYC).", "HSE06 levels in VASP, 4 runs (101 to 104 atoms): 144 to 284 s each on 16 vCPUs (AMD EPYC).", "r²SCAN optical spectrum in VASP, 4 runs (101 to 104 atoms): 669 to 1,209 s each on 16 vCPUs (AMD EPYC)."]}